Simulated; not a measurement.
{"formula": "LiInGeO4", "space_group": "Pnma", "property": "Seebeck coefficient against doping and temperature", "of": {"carriers": "electrons"}, "method": {"name": "Boltzmann equation at a constant relaxation time, on HSE06's bands with spin–orbit coupling, as our own script fitted them to its levels and r²SCAN's", "program": "The DFT code and BoltzTraP2 26.3.1", "known_error": "In our only tests with gaps over 1 eV in r²SCAN, on three oxides and TiCoSb, whose gaps reach 2.2 eV, it fell short of all 14 measured coefficients, typically by a third. Our checks add no k-points between the lines that a note describes, so a value can occasionally be off by several times what they show, above all where many bands cross near an edge, as in a supercell."}, "notes": ["Each mass is that of one parabolic band with as many electrons and the same conductivity or Seebeck coefficient.", "The values without an axis are for grains of all orientations side by side.", "While one sign of carrier conducts, the coefficient depends on how the relaxation time changes with energy, and not on its length. The second set of values has scattering in proportion to the density of states, which in doped crystals missed measurements by more, nearly always falling short, and sometimes had the wrong sign.", "The highest power factor is sought among the dopings of 10¹⁷ to 10²¹ per cm³ that give the coefficient the carriers' own sign, and leave the Fermi level within 0.5 eV of the gap.", "Doping only moves the Fermi level in the static crystal's bands, which is crude at 10²¹ per cm³. Phonon drag and polarons are left out, and whether the crystal can be so doped or so heated isn't calculated.", "The remaining notes are on the crystal's structure and ground state.", "The gap in r²SCAN is typically 20 to 30% too narrow, by our tests."], "values": {"net_doping_per_cm3": [1e+18, 1e+19, 1e+20, 1e+21], "seebeck_coefficient_microvolt_per_K": {"300 K": [-357, -171, -49, null], "600 K": [-447, -253, -93, null], "900 K": [-500, -304, -130, null]}, "seebeck_coefficient_with_scattering_by_density_of_states_microvolt_per_K": {"300 K": [-312, -133, -29, null], "600 K": [-400, -208, -61, null], "900 K": [-451, -256, -90, null]}, "seebeck_coefficient_by_axis_microvolt_per_K": {"a": {"300 K": [-357, null, -48, null], "600 K": [-447, -253, -93, null], "900 K": [-500, -304, -130, null]}, "b": {"300 K": [-357, -171, -49, null], "600 K": [-447, -253, -93, null], "900 K": [-500, -305, -130, null]}, "c": {"300 K": [null, -171, -49, null], "600 K": [-447, -253, -93, null], "900 K": [-500, -304, -129, null]}}, "conductivity_over_relaxation_time_1e18_per_ohm_m_s": {"300 K": [0.08, 0.8, 7.5, null], "600 K": [0.078, 0.78, 7.4, null], "900 K": [0.076, 0.76, 7.3, null]}, "conductivity_over_relaxation_time_by_axis_1e18_per_ohm_m_s": {"a": {"300 K": [0.087, null, 8.1, null], "600 K": [0.084, 0.84, 8.0, null], "900 K": [0.082, 0.82, 7.8, null]}, "b": {"300 K": [0.079, 0.78, 7.4, null], "600 K": [0.077, 0.76, 7.3, null], "900 K": [0.075, 0.75, 7.2, null]}, "c": {"300 K": [null, 0.75, 7.1, null], "600 K": [0.074, 0.74, 7.0, null], "900 K": [0.072, 0.72, 6.9, null]}}, "fermi_level_above_the_conduction_band_bottom_eV": {"300 K": [-0.04, 0.03, 0.22, null], "600 K": [-0.14, -0.01, 0.21, null], "900 K": [-0.26, -0.07, 0.19, null]}, "conductivity_mass_in_electron_masses": {"300 K": [0.35, 0.35, 0.38, null], "600 K": [0.36, 0.36, 0.38, null], "900 K": [0.37, 0.37, 0.39, null]}, "seebeck_mass_in_electron_masses": {"300 K": [0.34, 0.35, 0.35, null], "600 K": [0.35, 0.35, 0.36, null], "900 K": [0.35, 0.35, 0.36, null]}, "highest_power_factor_over_relaxation_time_1e10_W_per_m_K2_s": {"300 K": null, "600 K": 6.8, "900 K": 12}, "doping_at_that_power_factor_per_cm3": {"300 K": null, "600 K": 5e+19, "900 K": 9e+19}, "seebeck_coefficient_at_that_power_factor_microvolt_per_K": {"300 K": null, "600 K": -131, "900 K": -134}, "gap_of_these_bands_eV": 4.26}, "structure": {"cell": {"a": 10.738, "b": 6.088, "c": 4.999}, "sites": [["Li", "4a", 0, 0, 0], ["In", "4c", 0.2282, 0.25, 0.4912], ["Ge", "4c", 0.4135, 0.25, 0.9395], ["O", "4c", 0.0599, 0.25, 0.712], ["O", "4c", 0.4064, 0.25, 0.2847], ["O", "8d", 0.166, 0.5317, 0.2721]], "relaxed_in": "r²SCAN", "starting_structure": "a calculated one from the Materials Project"}, "ground_state": {"method": "r²SCAN", "program": "dft", "energy_above_hull_meV_per_atom": 0, "magnetic_order": "none"}, "notes_on_the_results": {"notes": ["The bands are r²SCAN's, corrected by a fit to HSE06's own levels at 38 k-points. Near the edges the fit misses a point that is left out of it by about 6 meV, on average.", "The bands have a gap of 4.26 eV, against a gap of 3.17 eV in r²SCAN with spin–orbit coupling.", "Within 0.3 eV of their bottom, the conduction bands have minima at Γ (one valley).", "The sums count the calculated bands' states within 1.2 eV of the band edges, with BoltzTraP2's limit on the Fermi function's argument (fd._FD_XMAX) set to 60. For the second set, our script finds the mean squared velocity at each energy in bins of 0.005 meV, on up to eight randomly shifted k-meshes.", "BoltzTraP2 interpolated the bands from 261 k-points that symmetry leaves distinct, and misses further points near the edges by about 1 meV. The crystal's lattice planes lie up to 10.7 Å apart, so each k-point near a band edge was put on a line of 12 across the zone, at right angles to those planes. As a check, the sums were repeated with lines of half as many, and with a Fourier series that is smoother from one line to the next, each time with other random shifts. That changes the given tables of Seebeck coefficients and conductivities by 5% or less, with a coefficient's size taken as at least 86 μV/K and at most 500. Any that it changes by over 5%, or doesn't give, is null, as is an axis's coefficient wherever its conductivity is. So is any mass or power factor that rests on one, or itself changes by over 10%, or whose best doping isn't settled.", "A Seebeck coefficient is also null where the Fermi level would lie over 0.5 eV beyond the gap, which wasn't calculated."]}, "run_times": {"this_property": ["r²SCAN+SOC single point with band energies, 5 runs (28 atoms, 36 k-points): from 18 s (bands at 5 k-points) to 56 s (bands at 30 k-points) on 16 vCPUs (Intel Xeon), summing to 3.0 min.", "Gaussian-process model of a hybrid's correction to the bands, 3 runs: 1 to 2 s each on 4 vCPUs, summing to 4 s.", "HSE06+SOC single point with band energies, 5 runs (28 atoms, 18 k-points, bands at 6 k-points, light settings): 2.2 to 3.5 min each on 32 vCPUs (Intel Xeon), summing to 13 min.", "r²SCAN+SOC single point with band energies, 3 runs (28 atoms, 36 k-points): from 86 s to 3.8 min (both of those: bands at 55 k-points) on 16 vCPUs (Intel Xeon), summing to 7.7 min.", "BoltzTraP2, band interpolation and Boltzmann transport, 3 runs (28 atoms, 20 bands): from 27 s to 28 s (both of those: 261 irreducible k-points) on 4 vCPUs (AMD EPYC), summing to 82 s.", "BoltzTraP2, band interpolation and search for valleys (28 atoms, 20 bands, 103 irreducible k-points): 4 s on 4 vCPUs (AMD EPYC).", "Together these used 10 vCPU-hours."]}}